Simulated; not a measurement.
{"formula": "Ca2Rh3Sb", "space_group": "R-3m", "property": "plasma frequency and Fermi velocity", "method": {"name": "r²SCAN", "program": "The DFT code and BoltzTraP2 26.3.1", "known_error": "In our tests on 28 metals, its plasma frequencies missed the measured ones by 13% in the median and were mostly too high, most of all in the magnets Fe and FeSn, at 1.7 and 2.6 times the measured."}, "notes": ["BoltzTraP2 interpolated the bands from 518 irreducible k-points. The sums over the Fermi surface are at 300 K, without spin–orbit coupling. The plasma frequency is Drude's, unscreened. All electrons are taken to have one mean free path λ, which isn't calculated. Correlations that make electrons heavier are left out."], "structure": {"cell": {"a": 5.626, "c": 12.497}, "sites": [["Ca", "6c", 0, 0, 0.3737], ["Rh", "9d", 0.5, 0, 0.5], ["Sb", "3a", 0, 0, 0]], "relaxed_in": "r²SCAN", "starting_structure": "a calculated one from the Alexandria database"}, "values": {"plasma_frequency_eV": 3.48, "rms_fermi_velocity_1e5_m_per_s": 4.12, "resistivity_times_mean_free_path_1e-16_ohm_m2": 18.3, "lowest_plasma_frequency_eV": 3.21, "highest_plasma_frequency_eV": 3.96, "resistivity_times_mean_free_path_along_best_axis_1e-16_ohm_m2": 16.1, "resistivity_times_mean_free_path_along_worst_axis_1e-16_ohm_m2": 19.6}, "ground_state": {"method": "r²SCAN", "program": "dft", "energy_above_hull_meV_per_atom": 0, "magnetic_order": "none"}, "notes_on_the_results": {"notes": ["The plasma frequency is 3.21 eV in the ab plane and 3.96 along c, with a root mean square of 3.48. On their own k-mesh, these sums have 0.52 states per eV and atom at the Fermi level.", "The resistivity times λ is 19.6 × 10⁻¹⁶ Ω m² in the ab plane and 16.1 along c, with a harmonic mean of 18.3."]}, "run_times": {"this_property": ["r²SCAN single point with band energies, 2 runs (6 atoms, 500 k-points): 11 s (bands at 77 k-points) and 20 s (bands at 231 k-points) on 4 vCPUs (AMD EPYC).", "r²SCAN single point with band energies, 3 runs (6 atoms, 500 k-points): from 10 s to 10 s (both of those: bands at 320 k-points) on 16 vCPUs (AMD EPYC), summing to 30 s.", "BoltzTraP2, band interpolation and Boltzmann transport, 3 runs (6 atoms, 4 bands): from 3 s (77 irreducible k-points) to 4 s (518 irreducible k-points) on 4 vCPUs (AMD EPYC), summing to 10 s.", "Together these used 11 vCPU-minutes."]}}